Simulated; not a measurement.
{"formula": "C18H12F4I2N2", "space_group": "P-1", "property": "band gap", "method": {"name": "HSE06, without phonons or spin–orbit coupling, but for the values that name the coupling", "program": "dft", "known_error": "In our tests on crystals of molecules or rare-gas atoms, HSE06's gap was 2 to 4.6 eV narrower than our G₀W₀'s and 3.8 narrower than one measured band gap, though 0.3 above one edge of absorption."}, "notes": ["The change that spin–orbit coupling makes to the gap is from HSE06 made self-consistent with it.", "Coordinates of k are in the reciprocal axes of the conventional cell."], "structure": {"cell": {"a": 4.995, "b": 9.393, "c": 10.37, "alpha": 64.88, "beta": 84.18, "gamma": 88.76}, "sites": [["C", "2i", 0.0198, 0.2216, 0.3772], ["C", "2i", 0.0063, 0.4626, 0.1875], ["C", "2i", 0.063, 0.0434, 0.8568], ["C", "2i", 0.1386, 0.8812, 0.0959], ["C", "2i", 0.2053, 0.9222, 0.9514], ["C", "2i", 0.2136, 0.4947, 0.7452], ["C", "2i", 0.2006, 0.7459, 0.5479], ["C", "2i", 0.3218, 0.6006, 0.6093], ["C", "2i", 0.4498, 0.444, 0.4701], ["H", "2i", 0.1211, 0.1102, 0.4227], ["H", "2i", 0.0948, 0.5428, 0.0818], ["H", "2i", 0.301, 0.3804, 0.799], ["H", "2i", 0.2763, 0.8324, 0.4423], ["H", "2i", 0.2952, 0.5027, 0.399], ["H", "2i", 0.3569, 0.3389, 0.5583], ["N", "2i", 0.1223, 0.3233, 0.2473], ["I", "2i", 0.4978, 0.8031, 0.874], ["F", "2i", 0.1128, 0.0873, 0.7153], ["F", "2i", 0.2746, 0.7694, 0.1944]], "relaxed_in": "r²SCAN+rVV10", "starting_structure": "a measured one from the Crystallography Open Database"}, "values": {"band_gap_eV": 4.3, "gap_type": "indirect", "valence_top_at": "zone-boundary point k = (0.5, 0, 0)", "conduction_bottom_at": "zone-boundary point k = (0.5, 0.5, 0.5)", "least_direct_gap_eV": 4.33, "least_direct_gap_at": "zone-boundary point k = (0.5, 0.5, 0.5)", "band_gap_with_spin_orbit_eV": 4.24, "least_direct_gap_with_spin_orbit_eV": 4.28}, "ground_state": {"method": "r²SCAN+rVV10", "program": "dft", "energy_above_hull_meV_per_atom": 343, "band_gap_eV": 3.44, "band_gap_with_spin_orbit_eV": 3.39, "magnetic_order": "none"}, "notes_on_the_results": {"notes": ["The remaining notes are on the crystal's structure and ground state.", "Its volume ends 8% smaller than in the measured structure from which it began. The calculation leaves out thermal and zero-point expansion."]}, "run_times": {"this_property": ["HSE06 single point with band energies, 2 runs (38 atoms): 11 s (12 k-points, bands at 1 k-point) and 92 s (16 k-points, bands at 4 k-points) on 16 vCPUs.", "HSE06+SOC single point with band energies (38 atoms, 12 k-points, bands at 1 k-point): 2.5 min on 32 vCPUs (Intel Xeon).", "Together these used 1.8 vCPU-hours."]}}